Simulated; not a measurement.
{"material": "amorphous Ge₂₀Se₈₀", "family": "selector and phase-change alloys", "design": {"base": "Se", "second": "Ge", "second_percent": 20, "third": null, "third_percent": 0, "fourth": null, "fourth_percent": 0}, "nominal_atomic_percent": {"Ge": 20.0, "Se": 80.0}, "method": "One cell of this glass, which learned potentials quenched from the melt and DFT then relaxed. One cell's values scatter about the glass's. The melts were cooled under a load, which was chosen to bring six trial glasses near their measured densities. So fast a quench leaves more disorder than a real glass has, and the composition may really crystallise or unmix. VASP then calculated the cells in r²SCAN+rVV10 at one k-point, without spin. A cell counts as relaxed if no force is over 0.15 eV/Å. A learned potential proposes how the ions follow a strain or a field, and directions in which it slides are pinned. That can leave one cell's modulus a fifth too high. The moduli are Voigt's averages, an upper bound. Neighbours are counted within 0.4 Å of the sum of their covalent radii but not across four-membered rings, and their means are over the atoms. The mean bond length averages each kind of bond's median. The formation energy is from the elements' crystals and molecules, whose runs had their own cutoff and k-meshes, with no correction. The electrons' responses are plain r²SCAN's. The spectrum is of independent electrons on a finer mesh, with the empty bands raised by HSE06's shift. Tauc's line is fitted where α is 100,000 to 400,000 per cm. The index is at 1550 nm, from that spectrum alone. The index leaves out the defects' absorption, below the Tauc gap or under 0.25 eV in r²SCAN. A nearly gapless cell's index can be a fifth from the others'.", "check_against_measurements": {"summary": "Against measurements on chalcogenide films and glasses, this method's mean error, and its root-mean-square error in a change, were: density 3% low and 4% (32 cases, and 1 with no value); Young's modulus 14% low and 20% (32 cases); index 7% high and 11% (18 cases); dielectric constant κ 4% high and 24% (8 cases, and 2 with no value); Tauc gap 22% low and 29% (27 cases). Over amorphous materials of all sorts, they were 1% high and 2% for 50 bond lengths, and 1% high and 13% for 53 coordination numbers. Between like materials the Tauc gap did no better than predicting no change. There were too few cases to judge dielectric constant κ. No formation energy or thermal conductivity was compared.", "properties": {"density": {"bar": "met", "least_change_taken_as_resolved": "10%"}, "Young's modulus": {"bar": "missed, with an error in a change of 20%, against a bar of 13% and 44% for predicting no change", "least_change_taken_as_resolved": "22%"}, "refractive index": {"bar": "missed, with an error in a change of 11%, against a bar of 3.5% and 22% for predicting no change", "least_change_taken_as_resolved": "13%"}, "mean bond length": {"bar": "missed, with an error in a change of 2.7% among films, against a bar of 2% and 22% for predicting no change", "least_change_taken_as_resolved": "4%"}, "mean coordination number": {"bar": "missed, with an error in a change of 13% (15% among films), against a bar of 10% and 69% for predicting no change", "least_change_taken_as_resolved": "17%"}}, "failed": {"Tauc gap, between like materials": "an error in a change of 29%, against a bar of 9% and 24% for predicting no change"}}, "atoms_in_the_cell": {"Ge": 20, "Se": 80}, "density_g_per_cm3": 4.207, "youngs_modulus_gpa": 13.88, "mean_coordination": 2.4, "mean_bond_length_angstrom": 2.373, "formation_energy_ev_per_atom": -0.103, "static_dielectric_constant": 7.538, "refractive_index": 2.473, "tauc_gap_ev": 1.734, "bulk_modulus_gpa": 10.549, "shear_modulus_gpa": 5.419, "electronic_dielectric_constant": 6.122, "hse06_gap_between_levels_at_gamma_ev": 1.98, "failures": [], "structure_from_the_learned_potential": {"cubic_cell_side_angstrom": 14.51, "positions_angstrom": {"Ge": [[4.425, 12.231, 8.498], [5.286, 13.156, 5.192], [2.903, 6.66, 6.665], [2.457, 12.503, 2.924], [1.518, 14.305, 8.133], [3.657, 4.611, 12.765], [7.014, 9.906, 7.628], [12.554, 9.043, 11.28], [14.473, 7.998, 5.571], [8.279, 6.427, 3.389], [5.388, 7.055, 14.339], [0.225, 11.508, 9.964], [0.504, 0.033, 0.746], [7.937, 12.541, 12.844], [11.147, 5.508, 1.632], [0.346, 0.447, 4.473], [11.607, 3.707, 10.236], [4.303, 10.204, 1.049], [10.917, 3.138, 13.741], [8.548, 0.973, 12.023]], "Se": [[4.594, 2.926, 3.436], [12.231, 5.199, 5.445], [4.4, 1.535, 0.245], [1.867, 8.773, 6.764], [2.846, 9.19, 13.976], [12.305, 2.757, 8.163], [1.12, 1.546, 2.489], [8.604, 2.519, 13.807], [4.615, 8.48, 12.584], [0.853, 7.047, 3.565], [1.897, 12.623, 0.613], [0.25, 0.75, 9.903], [10.008, 13.67, 12.496], [5.436, 8.405, 8.659], [11.221, 10.972, 10.921], [1.208, 1.196, 13.325], [11.919, 2.322, 1.285], [5.274, 6.903, 6.825], [10.126, 4.943, 6.382], [1.768, 1.223, 6.215], [3.739, 11.755, 6.292], [6.702, 9.762, 5.24], [3.721, 5.509, 0.46], [14.161, 10.218, 14.463], [5.907, 6.27, 3.369], [6.027, 8.643, 1.491], [12.629, 0.569, 8.898], [6.522, 14.227, 11.936], [7.494, 12.176, 0.641], [1.373, 4.539, 12.076], [5.962, 4.26, 4.698], [8.157, 0.909, 5.625], [8.748, 6.732, 5.726], [9.709, 14.251, 6.964], [9.043, 8.928, 8.474], [11.326, 14.243, 3.783], [2.324, 5.53, 4.605], [12.938, 12.61, 11.041], [12.964, 5.642, 10.449], [12.04, 2.096, 11.941], [3.737, 14.437, 9.049], [7.649, 10.653, 11.454], [3.204, 10.286, 3.165], [5.385, 3.97, 9.728], [11.029, 5.5, 13.767], [11.053, 9.081, 5.43], [8.652, 2.004, 9.845], [6.022, 0.552, 6.488], [6.799, 12.098, 8.526], [11.35, 7.72, 2.444], [7.252, 11.912, 4.538], [12.665, 1.222, 4.963], [7.37, 5.911, 13.786], [12.792, 13.713, 0.289], [13.18, 9.915, 4.998], [13.063, 4.212, 2.117], [0.462, 12.62, 4.208], [3.421, 3.459, 8.338], [3.497, 10.638, 10.05], [10.77, 10.18, 7.582], [9.27, 4.423, 2.603], [14.435, 9.156, 9.835], [13.467, 6.451, 7.036], [11.207, 7.251, 10.516], [2.069, 5.293, 8.479], [6.102, 2.212, 1.717], [0.572, 12.163, 7.699], [9.056, 9.072, 12.526], [2.097, 12.024, 11.309], [9.088, 8.251, 2.041], [4.835, 2.528, 12.675], [7.767, 7.195, 11.886], [0.631, 3.44, 13.967], [4.682, 5.816, 10.946], [4.077, 14.148, 3.402], [9.264, 4.201, 10.311], [5.169, 12.305, 0.282], [12.886, 8.473, 13.57], [10.677, 12.727, 5.461], [12.74, 11.603, 1.263]]}}, "structure_relaxed_by_dft": {"cubic_cell_side_angstrom": 14.529, "positions_angstrom": {"Ge": [[4.421, 12.24, 8.479], [5.26, 13.12, 5.18], [2.925, 6.636, 6.59], [2.501, 12.466, 2.868], [1.528, 14.29, 8.148], [3.679, 4.632, 12.765], [6.915, 9.874, 7.634], [12.618, 9.005, 11.396], [14.479, 8.067, 5.718], [8.275, 6.499, 3.319], [5.448, 7.116, 14.223], [0.222, 11.519, 10.016], [0.474, 0.046, 0.801], [7.962, 12.629, 12.814], [11.146, 5.473, 1.687], [0.388, 0.316, 4.495], [11.621, 3.724, 10.283], [4.397, 10.259, 0.969], [10.935, 3.174, 13.751], [8.544, 1.058, 12.009]], "Se": [[4.603, 3.036, 3.426], [12.343, 5.195, 5.48], [4.369, 1.605, 0.266], [1.92, 8.753, 6.863], [2.894, 9.237, 13.949], [12.314, 2.77, 8.212], [1.108, 1.53, 2.559], [8.603, 2.61, 13.796], [4.611, 8.551, 12.498], [0.681, 7.159, 3.64], [1.927, 12.69, 0.566], [0.28, 0.754, 9.924], [10.03, 13.787, 12.477], [5.349, 8.391, 8.699], [11.274, 10.951, 11.216], [1.092, 1.255, 13.392], [11.809, 2.242, 1.283], [5.3, 6.799, 6.932], [10.17, 4.91, 6.233], [1.821, 1.138, 6.211], [3.692, 11.743, 6.288], [6.582, 9.7, 5.254], [3.806, 5.576, 0.43], [14.296, 10.246, 14.41], [5.894, 6.494, 3.305], [6.202, 8.762, 1.272], [12.664, 0.585, 8.986], [6.531, 14.301, 11.908], [7.515, 12.298, 0.6], [1.378, 4.526, 12.135], [5.876, 4.505, 4.673], [8.063, 0.935, 5.544], [8.808, 6.748, 5.649], [9.641, 14.431, 6.951], [8.881, 8.816, 8.53], [11.403, 13.952, 3.867], [2.42, 5.727, 4.406], [12.991, 12.612, 11.147], [13.009, 5.642, 10.542], [12.057, 2.087, 11.961], [3.74, 14.425, 9.1], [7.752, 10.728, 11.42], [3.295, 10.256, 3.083], [5.394, 3.975, 9.741], [11.122, 5.532, 13.827], [11.05, 9.04, 5.606], [8.65, 2.101, 9.848], [5.94, 0.53, 6.437], [6.804, 12.095, 8.496], [11.434, 7.646, 2.596], [7.217, 11.837, 4.569], [12.703, 1.011, 4.968], [7.421, 5.948, 13.658], [12.785, 13.687, 0.366], [13.139, 9.981, 5.184], [12.967, 4.064, 2.237], [0.478, 12.522, 4.111], [3.525, 3.387, 8.228], [3.487, 10.634, 10.007], [10.633, 10.123, 7.75], [9.155, 4.457, 2.498], [14.472, 9.168, 9.912], [13.455, 6.484, 7.141], [11.263, 7.255, 10.497], [2.044, 5.129, 8.281], [6.08, 2.141, 1.769], [0.541, 12.163, 7.732], [9.095, 9.173, 12.612], [2.131, 12.007, 11.329], [9.233, 8.29, 2.024], [4.853, 2.552, 12.683], [7.872, 7.3, 11.817], [0.543, 3.502, 14.043], [4.62, 5.835, 10.886], [4.078, 14.128, 3.376], [9.295, 4.289, 10.36], [5.194, 12.409, 0.245], [13.06, 8.388, 13.651], [10.583, 12.69, 5.684], [12.841, 11.529, 1.23]]}}, "run_times": ["melt and quench on a learned NEP in LAMMPS, and an anneal on PET-MAD-S 1.6, 6 runs (100 atoms): 1,107 to 1,152 s each on 4 vCPUs (AMD EPYC).", "r²SCAN+rVV10 relaxation in VASP, 6 runs (100 atoms): 406 to 890 s each on 16 vCPUs (AMD EPYC, Intel Xeon).", "r²SCAN response to a field in VASP, 4 runs (100 atoms): 1,484 to 2,470 s each on 16 vCPUs (AMD EPYC).", "r²SCAN+rVV10 force constants in VASP, 4 runs (100 atoms): 428 to 716 s each on 16 vCPUs (AMD EPYC).", "r²SCAN+rVV10 elastic constants in VASP, 5 runs (100 atoms): 711 to 1,570 s each on 16 vCPUs (AMD EPYC).", "HSE06 levels in VASP, 4 runs (100 atoms): 145 to 248 s each on 16 vCPUs (AMD EPYC, Intel Xeon).", "r²SCAN optical spectrum in VASP, 4 runs (100 atoms): 359 to 758 s each on 16 vCPUs (AMD EPYC, Intel Xeon).", "r²SCAN+rVV10 elastic constants in VASP, with no result: 865 s on 16 vCPUs (AMD EPYC)."]}